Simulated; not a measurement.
{"pair": "Ne–Pd", "atomic_numbers": [10, 46], "series": ["Short-range repulsion between Ne and another atom", "Short-range repulsion between Pd and another atom"], "about": "The energy of two neutral atoms as they're pushed together, over that of the separate atoms in the same method. It sets how an ion scatters and slows in plasma etching, sputtering and implantation. Each value is that of the lowest electronic state found with the nuclei at rest. A real collision can be too fast to stay in that state, and can eject electrons, and in a solid the neighbours change the last few eV.", "method": "All-electron calculations in PySCF, spin-unrestricted, with scalar relativity (spin-free X2C), Gaussian nuclei, density fitting and no spin–orbit coupling. The basis is Dyall's uncontracted all-electron triple-zeta one, to which we added even-tempered diffuse functions, and d and f functions in its gaps. It has no counterpoise correction. Of the functionals, r²SCAN is the main one, and only ωB97M-V has a term for dispersion.", "search": "At each distance r²SCAN searched the spins and the numbers of filled σ, π, δ and φ orbitals, in the like double-zeta basis, with real orbitals and the symmetry C2v. It moved one electron at a time, tried the neighbouring distances' configurations and orbitals, and tried opposite spins on the two atoms. The other methods ranked up to twelve of its configurations within 2 eV of its lowest, in that basis. Its own lowest few and each of theirs were then run in the triple-zeta basis, where each method gives its lowest. They all start from r²SCAN's orbitals, so they can miss a state that it puts higher or lacks, as where Hartree–Fock would part the two spins further, or slide into another of the same symmetry. No solution's stability was tested, so one may be a saddle point, and too high. For each free atom, up to eight within 2 eV were run in every method. A d-block atom was also run from every high-spin filling of its s and d orbitals, and of their hybrids. Under about 100 eV, Hartree–Fock then made a like search of its own for the pair, and gives the lower of its two results. MP2 and CCSD(T) weren't run on that search's states.", "correlated_methods": "CCSD(T) is unrestricted MP2 in the triple-zeta basis, plus the difference between CCSD(T) and MP2 in the double-zeta one, without its highest empty orbitals. For the pair it's the lowest over the configurations that are lowest in r²SCAN, ωB97M-V or MP2. A run with an amplitude over 0.6 has broken down, and isn't counted, for the pair or for an atom. CCSD(T) also needs the same Hartree–Fock determinant in both bases. So under 100 eV it isn't given where a jump in the difference between their MP2 correlation energies suggests otherwise, as at about 0.2% of points. MP2 and CCSD(T) correlate the outer 36 of the 56 electrons, and are given only at distances where a gap still lies between those and the rest. In MP2 tests of four heavy pairs that freeze shallow shells, that raised the repulsion by up to 4% at 20 to 110 eV, and by up to 16% at a few eV.", "formulas": "ZBL, Kr–C and Molière aren't calculations of this pair. They're the general screened Coulomb formulas that simulators of sputtering and implantation use, with the last two on Firsov's screening length, as in SDTrimSP's manual (Mutzke et al., report IPP 2019-02).", "numerical_checks": "A sample of 89 pairs was searched again, about twice as widely. Atoms with open d shells are the hardest to search, and there is one such atom in 39 of those pairs, and two in 14. Of the sample's 1845 distances, the second search was over 0.05 eV lower at 5 (at worst by 0.08 eV, for Mg–La at 2.2 Å, or 4% of its energy of 2.11 eV), and the first at 4 (at worst by 0.12 eV, for Br–Zr at 2 Å, or 7.1% of its energy of -1.67 eV). At 24 test geometries of 12 pairs, a much finer grid, exact integrals on the same density, and dropping fewer nearly dependent functions each moved r²SCAN's repulsion by at most 0.004 eV, and at most 0.7%.", "lab_check": "This sort of pair hasn't been checked against measurements, which we have only for pairs of noble gases. Pairs of noble gases missed our check against 26 curves of 14 pairs, which were fitted to the scattering of fast beams between 1954 and 1974, and mostly come from one review (Leonas, Sov. Phys. Usp. 15, 266 (1973)). At the middles of those curves, from 0.4 to 78 eV, r²SCAN's closest approach is off by a mean 5.4% (the mark was 5%, the signed mean is +3.7% and the worst 13%), CCSD(T)'s by 5.4% and the ZBL formula's by 9.7%. In its changes between pairs, of a mean 0.61 Å, r²SCAN is off by 21% (the mark was a third), with the right sign in 219 of the 222 over 0.1 Å.", "free_atoms_in_r²SCAN": {"Ne": {"spin": 0, "highest_filled_level_eV": -13.97}, "Pd": {"spin": 0, "highest_filled_level_eV": -4.03, "spin_in_other_methods": {"Hartree–Fock": 2}}}, "energies_eV": [{"distance_Å": 0.2, "r²SCAN": 8578.5, "LDA": 8564.0, "PBE0": 8576.8, "ωB97M-V": 8580.3, "Hartree–Fock": 8588.8, "ZBL": 8485.1, "Kr–C": 8369.1, "Molière": 8115.8}, {"distance_Å": 0.25, "r²SCAN": 5281.7, "LDA": 5270.3, "PBE0": 5280.2, "ωB97M-V": 5283.0, "Hartree–Fock": 5288.1, "MP2": 5284.3, "CCSD(T)": 5284.5, "ZBL": 5262.0, "Kr–C": 5234.2, "Molière": 5177.4}, {"distance_Å": 0.3, "r²SCAN": 3444.1, "LDA": 3434.4, "PBE0": 3443.0, "ωB97M-V": 3445.4, "Hartree–Fock": 3449.1, "MP2": 3445.6, "CCSD(T)": 3445.7, "ZBL": 3451.7, "Kr–C": 3463.6, "Molière": 3526.3}, {"distance_Å": 0.35, "r²SCAN": 2370.1, "LDA": 2361.3, "PBE0": 2369.3, "ωB97M-V": 2371.4, "Hartree–Fock": 2375.0, "MP2": 2371.3, "CCSD(T)": 2371.5, "ZBL": 2360.5, "Kr–C": 2385.2, "Molière": 2514.4}, {"distance_Å": 0.4, "r²SCAN": 1701.4, "LDA": 1693.6, "PBE0": 1700.7, "ωB97M-V": 1702.7, "Hartree–Fock": 1705.9, "MP2": 1702.5, "CCSD(T)": 1702.6, "ZBL": 1667.6, "Kr–C": 1692.9, "Molière": 1852.7}, {"distance_Å": 0.45, "r²SCAN": 1242.8, "LDA": 1236.5, "PBE0": 1242.1, "ωB97M-V": 1243.8, "Hartree–Fock": 1245.5, "MP2": 1243.8, "CCSD(T)": 1243.4, "ZBL": 1209.4, "Kr–C": 1230.8, "Molière": 1398.3}, {"distance_Å": 0.5, "r²SCAN": 908.7, "LDA": 903.3, "PBE0": 907.9, "ωB97M-V": 909.3, "Hartree–Fock": 909.5, "MP2": 908.9, "CCSD(T)": 908.3, "ZBL": 896.2, "Kr–C": 912.8, "Molière": 1074.4}, {"distance_Å": 0.6, "r²SCAN": 502.3, "LDA": 498.0, "PBE0": 501.4, "ωB97M-V": 502.3, "Hartree–Fock": 501.8, "MP2": 501.7, "CCSD(T)": 500.9, "ZBL": 518.0, "Kr–C": 526.8, "Molière": 658.7}, {"distance_Å": 0.7, "r²SCAN": 294.1, "LDA": 290.6, "PBE0": 293.9, "ωB97M-V": 294.6, "Hartree–Fock": 295.9, "MP2": 294.1, "CCSD(T)": 293.9, "ZBL": 315.3, "Kr–C": 319.8, "Molière": 418.0}, {"distance_Å": 0.8, "r²SCAN": 180.6, "LDA": 177.6, "PBE0": 180.6, "ωB97M-V": 181.3, "Hartree–Fock": 183.2, "MP2": 180.7, "CCSD(T)": 180.9, "ZBL": 199.5, "Kr–C": 201.7, "Molière": 271.5}, {"distance_Å": 0.9, "r²SCAN": 113.9, "LDA": 111.4, "PBE0": 113.9, "ωB97M-V": 114.7, "Hartree–Fock": 116.2, "MP2": 114.4, "CCSD(T)": 114.4, "ZBL": 130.0, "Kr–C": 131.1, "Molière": 179.4}, {"distance_Å": 1.0, "r²SCAN": 72.23, "LDA": 70.11, "PBE0": 72.3, "ωB97M-V": 73.02, "Hartree–Fock": 74.26, "MP2": 72.77, "CCSD(T)": 72.68, "ZBL": 86.81, "Kr–C": 87.2, "Molière": 120.0}, {"distance_Å": 1.1, "r²SCAN": 45.56, "LDA": 43.76, "PBE0": 45.7, "ωB97M-V": 46.33, "Hartree–Fock": 47.38, "MP2": 46.02, "CCSD(T)": 45.91, "ZBL": 59.13, "Kr–C": 59.05, "Molière": 81.13}, {"distance_Å": 1.2, "r²SCAN": 28.5, "LDA": 27.02, "PBE0": 28.73, "ωB97M-V": 29.27, "Hartree–Fock": 30.18, "MP2": 28.91, "CCSD(T)": 28.81, "ZBL": 40.99, "Kr–C": 40.55, "Molière": 55.31}, {"distance_Å": 1.3, "r²SCAN": 17.71, "LDA": 16.52, "PBE0": 18.01, "ωB97M-V": 18.45, "Hartree–Fock": 19.29, "MP2": 18.05, "CCSD(T)": 18.0, "ZBL": 28.87, "Kr–C": 28.16, "Molière": 37.97}, {"distance_Å": 1.4, "r²SCAN": 10.96, "LDA": 9.993, "PBE0": 11.29, "ωB97M-V": 11.63, "Hartree–Fock": 12.4, "MP2": 11.17, "CCSD(T)": 11.22, "ZBL": 20.62, "Kr–C": 19.73, "Molière": 26.22}, {"distance_Å": 1.5, "r²SCAN": 6.755, "LDA": 5.978, "PBE0": 7.099, "ωB97M-V": 7.348, "Hartree–Fock": 7.952, "MP2": 6.873, "CCSD(T)": 6.972, "ZBL": 14.93, "Kr–C": 13.92, "Molière": 18.2}, {"distance_Å": 1.6, "r²SCAN": 4.153, "LDA": 3.528, "PBE0": 4.485, "ωB97M-V": 4.659, "Hartree–Fock": 5.136, "MP2": 4.242, "CCSD(T)": 4.336, "ZBL": 10.94, "Kr–C": 9.885, "Molière": 12.69}, {"distance_Å": 1.8, "r²SCAN": 1.558, "LDA": 1.156, "PBE0": 1.836, "ωB97M-V": 1.906, "Hartree–Fock": 2.281, "MP2": 1.694, "CCSD(T)": 1.715, "ZBL": 6.072, "Kr–C": 5.054, "Molière": 6.238}, {"distance_Å": 2.0, "r²SCAN": 0.573, "LDA": 0.315, "PBE0": 0.783, "ωB97M-V": 0.8, "Hartree–Fock": 1.108, "MP2": 0.728, "CCSD(T)": 0.714, "ZBL": 3.502, "Kr–C": 2.622, "Molière": 3.105}, {"distance_Å": 2.2, "r²SCAN": 0.195, "LDA": 0.029, "PBE0": 0.345, "ωB97M-V": 0.34, "Hartree–Fock": 0.588, "MP2": 0.33, "CCSD(T)": 0.315, "ZBL": 2.085, "Kr–C": 1.375, "Molière": 1.561}, {"distance_Å": 2.4, "r²SCAN": 0.049, "LDA": -0.06, "PBE0": 0.153, "ωB97M-V": 0.141, "Hartree–Fock": 0.345, "MP2": 0.153, "CCSD(T)": 0.143, "ZBL": 1.274, "Kr–C": 0.728, "Molière": 0.792}, {"distance_Å": 2.6, "r²SCAN": -0.008, "LDA": -0.078, "PBE0": 0.064, "ωB97M-V": 0.053, "Hartree–Fock": 0.216, "MP2": 0.07, "CCSD(T)": 0.064, "ZBL": 0.795, "Kr–C": 0.388, "Molière": 0.404}], "closest_approach": {"about": "The turning point of a head-on collision with that energy in the centre-of-mass frame, by interpolating each method's energies.", "values": [{"energy_eV": 1, "distance_Å": {"r²SCAN": 1.889, "LDA": 1.825, "PBE0": 1.942, "ωB97M-V": 1.948, "Hartree–Fock": 2.031, "MP2": 1.923, "CCSD(T)": 1.922, "ZBL": 2.502, "Kr–C": 2.3, "Molière": 2.331}, "formulas'_errors_in_%_of_r²SCAN's_distance": {"ZBL": 32.4, "Kr–C": 21.7, "Molière": 23.4}, "of_the_methods_but_Hartree–Fock": {"spread_in_%_of_r²SCAN's_distance": 6.5, "against_ZBL": "all stop the atoms closer together"}}, {"energy_eV": 3, "distance_Å": {"r²SCAN": 1.666, "LDA": 1.63, "PBE0": 1.689, "ωB97M-V": 1.698, "Hartree–Fock": 1.73, "MP2": 1.674, "CCSD(T)": 1.678, "ZBL": 2.058, "Kr–C": 1.959, "Molière": 2.01}, "formulas'_errors_in_%_of_r²SCAN's_distance": {"ZBL": 23.5, "Kr–C": 17.5, "Molière": 20.6}, "of_the_methods_but_Hartree–Fock": {"spread_in_%_of_r²SCAN's_distance": 4.1, "against_ZBL": "all stop the atoms closer together"}}, {"energy_eV": 10, "distance_Å": {"r²SCAN": 1.419, "LDA": 1.4, "PBE0": 1.426, "ωB97M-V": 1.433, "Hartree–Fock": 1.448, "MP2": 1.423, "CCSD(T)": 1.424, "ZBL": 1.63, "Kr–C": 1.597, "Molière": 1.667}, "formulas'_errors_in_%_of_r²SCAN's_distance": {"ZBL": 14.8, "Kr–C": 12.5, "Molière": 17.5}, "of_the_methods_but_Hartree–Fock": {"spread_in_%_of_r²SCAN's_distance": 2.3, "against_ZBL": "all stop the atoms closer together"}}, {"energy_eV": 30, "distance_Å": {"r²SCAN": 1.189, "LDA": 1.178, "PBE0": 1.191, "ωB97M-V": 1.195, "Hartree–Fock": 1.201, "MP2": 1.192, "CCSD(T)": 1.191, "ZBL": 1.289, "Kr–C": 1.282, "Molière": 1.363}, "formulas'_errors_in_%_of_r²SCAN's_distance": {"ZBL": 8.4, "Kr–C": 7.8, "Molière": 14.7}, "of_the_methods_but_Hartree–Fock": {"spread_in_%_of_r²SCAN's_distance": 1.4, "against_ZBL": "all stop the atoms closer together"}}, {"energy_eV": 100, "distance_Å": {"r²SCAN": 0.929, "LDA": 0.923, "PBE0": 0.929, "ωB97M-V": 0.93, "Hartree–Fock": 0.933, "MP2": 0.93, "CCSD(T)": 0.93, "ZBL": 0.964, "Kr–C": 0.966, "Molière": 1.046}, "formulas'_errors_in_%_of_r²SCAN's_distance": {"ZBL": 3.9, "Kr–C": 4.0, "Molière": 12.7}, "of_the_methods_but_Hartree–Fock": {"spread_in_%_of_r²SCAN's_distance": 0.7, "against_ZBL": "all stop the atoms closer together"}}, {"energy_eV": 300, "distance_Å": {"r²SCAN": 0.696, "LDA": 0.694, "PBE0": 0.696, "ωB97M-V": 0.696, "Hartree–Fock": 0.697, "MP2": 0.696, "CCSD(T)": 0.696, "ZBL": 0.711, "Kr–C": 0.713, "Molière": 0.776}, "formulas'_errors_in_%_of_r²SCAN's_distance": {"ZBL": 2.1, "Kr–C": 2.5, "Molière": 11.5}, "of_the_methods_but_Hartree–Fock": {"spread_in_%_of_r²SCAN's_distance": 0.4, "against_ZBL": "all stop the atoms closer together"}}, {"energy_eV": 1000, "distance_Å": {"r²SCAN": 0.4846, "LDA": 0.4837, "PBE0": 0.4845, "ωB97M-V": 0.4847, "Hartree–Fock": 0.4848, "MP2": 0.4847, "CCSD(T)": 0.4846, "ZBL": 0.4813, "Kr–C": 0.4844, "Molière": 0.514}, "formulas'_errors_in_%_of_r²SCAN's_distance": {"ZBL": -0.7, "Kr–C": 0.0, "Molière": 6.1}, "of_the_methods_but_Hartree–Fock": {"spread_in_%_of_r²SCAN's_distance": 0.2, "against_ZBL": "all stop the atoms farther apart"}}, {"energy_eV": 3000, "distance_Å": {"r²SCAN": 0.3177, "LDA": 0.3173, "PBE0": 0.3177, "ωB97M-V": 0.3178, "Hartree–Fock": 0.318, "MP2": 0.3178, "CCSD(T)": 0.3178, "ZBL": 0.3179, "Kr–C": 0.3187, "Molière": 0.3232}, "formulas'_errors_in_%_of_r²SCAN's_distance": {"ZBL": 0.0, "Kr–C": 0.3, "Molière": 1.7}, "of_the_methods_but_Hartree–Fock": {"spread_in_%_of_r²SCAN's_distance": 0.2, "against_ZBL": "all stop the atoms closer together"}}]}, "momentum_transfer_cross_section": {"about": "The classical scattering integral of 1 − cos θ over the impact area, at that energy in the centre-of-mass frame, by our own quadrature. A calculated curve counts only where it's positive, so the pair's attraction is left out. The nuclear stopping is the energy that the moving atom loses to one at rest, integrated over the impact area, and so is that area times half its loss in a head-on collision. It's for the elements' mean masses, and leaves out electronic stopping.", "values": [{"energy_eV": 100, "area_Å²": {"r²SCAN": 3.19, "LDA": 3.15, "PBE0": 3.18, "ωB97M-V": 3.2, "Hartree–Fock": 3.22, "MP2": 3.2, "CCSD(T)": 3.19, "ZBL": 3.5, "Kr–C": 3.51, "Molière": 4.07}, "formulas'_errors_in_%_of_r²SCAN's_area": {"ZBL": 10.0, "Kr–C": 10.3, "Molière": 27.9}, "nuclear_stopping": {"Ne on Pd": {"energy_in_the_laboratory_eV": 119, "eV_Å²": {"r²SCAN": 102.0, "ZBL": 112.0}}, "Pd on Ne": {"energy_in_the_laboratory_eV": 627, "eV_Å²": {"r²SCAN": 536.0, "ZBL": 589.0}}}}, {"energy_eV": 300, "area_Å²": {"r²SCAN": 1.88, "LDA": 1.86, "PBE0": 1.88, "ωB97M-V": 1.88, "Hartree–Fock": 1.89, "MP2": 1.88, "CCSD(T)": 1.88, "ZBL": 1.97, "Kr–C": 1.99, "Molière": 2.36}, "formulas'_errors_in_%_of_r²SCAN's_area": {"ZBL": 5.0, "Kr–C": 5.8, "Molière": 25.5}, "nuclear_stopping": {"Ne on Pd": {"energy_in_the_laboratory_eV": 357, "eV_Å²": {"r²SCAN": 180.0, "ZBL": 188.0}}, "Pd on Ne": {"energy_in_the_laboratory_eV": 1882, "eV_Å²": {"r²SCAN": 947.0, "ZBL": 994.0}}}}, {"energy_eV": 1000, "area_Å²": {"r²SCAN": 0.942, "LDA": 0.938, "PBE0": 0.941, "ωB97M-V": 0.942, "Hartree–Fock": 0.942, "MP2": 0.942, "CCSD(T)": 0.941, "ZBL": 0.949, "Kr–C": 0.96, "Molière": 1.11}, "formulas'_errors_in_%_of_r²SCAN's_area": {"ZBL": 0.7, "Kr–C": 1.9, "Molière": 18.3}, "nuclear_stopping": {"Ne on Pd": {"energy_in_the_laboratory_eV": 1190, "eV_Å²": {"r²SCAN": 300.0, "ZBL": 302.0}}, "Pd on Ne": {"energy_in_the_laboratory_eV": 6274, "eV_Å²": {"r²SCAN": 1580.0, "ZBL": 1600.0}}}}, {"energy_eV": 3000, "area_Å²": {"r²SCAN": 0.443, "LDA": 0.441, "PBE0": 0.443, "ωB97M-V": 0.443, "Hartree–Fock": 0.443, "MP2": 0.443, "CCSD(T)": 0.443, "ZBL": 0.438, "Kr–C": 0.442, "Molière": 0.478}, "formulas'_errors_in_%_of_r²SCAN's_area": {"ZBL": -1.2, "Kr–C": -0.1, "Molière": 7.9}, "nuclear_stopping": {"Ne on Pd": {"energy_in_the_laboratory_eV": 3569, "eV_Å²": {"r²SCAN": 424.0, "ZBL": 419.0}}, "Pd on Ne": {"energy_in_the_laboratory_eV": 18821, "eV_Å²": {"r²SCAN": 2230.0, "ZBL": 2210.0}}}}]}, "electronic_states": {"about": "In r²SCAN. The screening is the energy as a share of the bare nuclei's repulsion. The spin is the excess of electrons with one spin over those with the other, or 2S. Where S² is well over S(S + 1), the determinant mixes several spin states, and its spin needn't be the true ground state's. Other methods' spins are given where their lowest configuration's differs. A dipole is positive if the second atom's end is. The next configuration's energy is over the lowest's, and is given only where one that was run lies within 1 eV. It has to differ in its numbers of σ, π, δ or φ electrons, or of doubly filled orbitals.", "values": [{"distance_Å": 0.2, "screening": 0.259, "electrons": "24 σ, 24 π, 8 δ", "spin": 0, "S²": 0.0, "highest_filled_level_eV": -4.87, "dipole_D": -1.62, "spin_in_other_methods": {"Hartree–Fock": 4}, "next_configuration_eV": 0.57, "starts_tried": 10}, {"distance_Å": 0.25, "screening": 0.199, "electrons": "24 σ, 24 π, 8 δ", "spin": 0, "S²": 0.0, "highest_filled_level_eV": -4.13, "dipole_D": -3.09, "spin_in_other_methods": {"Hartree–Fock": 2}, "next_configuration_eV": 0.26, "starts_tried": 11}, {"distance_Å": 0.3, "screening": 0.156, "electrons": "24 σ, 24 π, 8 δ", "spin": 0, "S²": 0.0, "highest_filled_level_eV": -4.17, "dipole_D": -2.99, "spin_in_other_methods": {"Hartree–Fock": 2}, "next_configuration_eV": 0.4, "starts_tried": 7}, {"distance_Å": 0.35, "screening": 0.125, "electrons": "24 σ, 24 π, 8 δ", "spin": 0, "S²": 0.0, "highest_filled_level_eV": -4.38, "dipole_D": -2.68, "next_configuration_eV": 0.64, "starts_tried": 7}, {"distance_Å": 0.4, "screening": 0.103, "electrons": "24 σ, 24 π, 8 δ", "spin": 0, "S²": 0.0, "highest_filled_level_eV": -4.79, "dipole_D": -2.75, "starts_tried": 8}, {"distance_Å": 0.45, "screening": 0.0844, "electrons": "24 σ, 24 π, 8 δ", "spin": 0, "S²": 0.0, "highest_filled_level_eV": -6.52, "dipole_D": -0.17, "starts_tried": 8}, {"distance_Å": 0.5, "screening": 0.0686, "electrons": "24 σ, 24 π, 8 δ", "spin": 0, "S²": 0.0, "highest_filled_level_eV": -5.98, "dipole_D": 1.16, "starts_tried": 10}, {"distance_Å": 0.6, "screening": 0.0455, "electrons": "24 σ, 24 π, 8 δ", "spin": 0, "S²": 0.24, "highest_filled_level_eV": -6.07, "dipole_D": -0.25, "starts_tried": 10}, {"distance_Å": 0.7, "screening": 0.0311, "electrons": "24 σ, 24 π, 8 δ", "spin": 0, "S²": 0.0, "highest_filled_level_eV": -5.77, "dipole_D": -1.89, "starts_tried": 10}, {"distance_Å": 0.8, "screening": 0.0218, "electrons": "24 σ, 24 π, 8 δ", "spin": 0, "S²": 0.0, "highest_filled_level_eV": -5.3, "dipole_D": -2.91, "starts_tried": 10}, {"distance_Å": 0.9, "screening": 0.0155, "electrons": "24 σ, 24 π, 8 δ", "spin": 0, "S²": 0.0, "highest_filled_level_eV": -4.98, "dipole_D": -3.5, "starts_tried": 9}, {"distance_Å": 1.0, "screening": 0.0109, "electrons": "24 σ, 24 π, 8 δ", "spin": 0, "S²": 0.0, "highest_filled_level_eV": -4.99, "dipole_D": -3.48, "starts_tried": 5}, {"distance_Å": 1.1, "screening": 0.00757, "electrons": "24 σ, 24 π, 8 δ", "spin": 0, "S²": 0.0, "highest_filled_level_eV": -4.89, "dipole_D": -2.94, "starts_tried": 5}, {"distance_Å": 1.2, "screening": 0.00516, "electrons": "24 σ, 24 π, 8 δ", "spin": 0, "S²": 0.0, "highest_filled_level_eV": -4.81, "dipole_D": -2.25, "starts_tried": 5}, {"distance_Å": 1.3, "screening": 0.00348, "electrons": "24 σ, 24 π, 8 δ", "spin": 0, "S²": 0.0, "highest_filled_level_eV": -4.72, "dipole_D": -1.64, "starts_tried": 6}, {"distance_Å": 1.4, "screening": 0.00232, "electrons": "24 σ, 24 π, 8 δ", "spin": 0, "S²": 0.0, "highest_filled_level_eV": -4.62, "dipole_D": -1.18, "starts_tried": 12}, {"distance_Å": 1.5, "screening": 0.00153, "electrons": "24 σ, 24 π, 8 δ", "spin": 0, "S²": 0.0, "highest_filled_level_eV": -4.5, "dipole_D": -0.9, "starts_tried": 12}, {"distance_Å": 1.6, "screening": 0.001, "electrons": "24 σ, 24 π, 8 δ", "spin": 0, "S²": 0.0, "highest_filled_level_eV": -4.38, "dipole_D": -0.73, "starts_tried": 12}, {"distance_Å": 1.8, "screening": 0.000423, "electrons": "24 σ, 24 π, 8 δ", "spin": 0, "S²": 0.0, "highest_filled_level_eV": -4.17, "dipole_D": -0.58, "starts_tried": 12}, {"distance_Å": 2.0, "screening": 0.000173, "electrons": "24 σ, 24 π, 8 δ", "spin": 0, "S²": 0.0, "highest_filled_level_eV": -4.01, "dipole_D": -0.5, "spin_in_other_methods": {"Hartree–Fock": 2}, "next_configuration_eV": 0.9, "starts_tried": 12}, {"distance_Å": 2.2, "screening": 6.47e-05, "electrons": "24 σ, 24 π, 8 δ", "spin": 0, "S²": 0.01, "highest_filled_level_eV": -3.93, "dipole_D": -0.43, "spin_in_other_methods": {"Hartree–Fock": 2}, "next_configuration_eV": 0.83, "starts_tried": 12}, {"distance_Å": 2.4, "screening": 1.76e-05, "electrons": "24 σ, 24 π, 8 δ", "spin": 0, "S²": 0.0, "highest_filled_level_eV": -3.91, "dipole_D": -0.34, "spin_in_other_methods": {"Hartree–Fock": 2}, "next_configuration_eV": 0.8, "starts_tried": 12}, {"distance_Å": 2.6, "screening": -3.1e-06, "electrons": "24 σ, 24 π, 8 δ", "spin": 0, "S²": 0.06, "highest_filled_level_eV": -3.95, "dipole_D": -0.26, "spin_in_other_methods": {"Hartree–Fock": 2}, "next_configuration_eV": 0.78, "starts_tried": 12}]}, "convergence_with_the_basis": [{"distance_Å": 0.3, "r²SCAN_eV": {"double_zeta": 3468.2, "triple_zeta": 3444.1, "quadruple_zeta": 3442.0}, "triple_over_quadruple_in_%": 0.1}, {"distance_Å": 0.7, "r²SCAN_eV": {"double_zeta": 298.4, "triple_zeta": 294.1, "quadruple_zeta": 293.4}, "triple_over_quadruple_in_%": 0.2}, {"distance_Å": 1.2, "r²SCAN_eV": {"double_zeta": 28.93, "triple_zeta": 28.5, "quadruple_zeta": 28.47}, "triple_over_quadruple_in_%": 0.1}, {"distance_Å": 1.6, "r²SCAN_eV": {"double_zeta": 4.213, "triple_zeta": 4.153, "quadruple_zeta": 4.148}, "triple_over_quadruple_in_%": 0.1}], "against_VASP": {"about": "How close VASP's PAW files can come. These are other runs than those above: r²SCAN without spin and with Fermi smearing of 0.3 eV, for the pair and its atoms, so that both codes treat spin and occupations alike. The values are free energies. VASP had its PBE-made files, a cubic box of 11 Å and the stated cutoff. Its error is against PySCF with all electrons, and includes those of its frozen cores, its overlapping spheres, its cutoff and its box, and that of PySCF's basis. The box's reached 3.5% in tests with Cs, at 3 eV. VASP's error is given as a percentage only where the all-electron repulsion is over 3 eV. A null is a run that didn't converge or finish, as VASP's may not where its spheres overlap far.", "values": [{"distance_Å": 0.8, "all_electrons_eV": 180.9, "VASP_eV": {"Ne and Pd at 400 eV": 112.0, "Ne and Pd_pv at 400 eV": 185.6, "Ne_GW and Pd_sv_GW at 900 eV": 231.8}, "error_in_%": {"Ne and Pd at 400 eV": -38.1, "Ne and Pd_pv at 400 eV": 2.6, "Ne_GW and Pd_sv_GW at 900 eV": 28.2}}, {"distance_Å": 0.9, "all_electrons_eV": 114.1, "VASP_eV": {"Ne and Pd at 400 eV": 68.59, "Ne and Pd_pv at 400 eV": 110.0, "Ne_GW and Pd_sv_GW at 900 eV": 135.1}, "error_in_%": {"Ne and Pd at 400 eV": -39.9, "Ne and Pd_pv at 400 eV": -3.7, "Ne_GW and Pd_sv_GW at 900 eV": 18.3}}, {"distance_Å": 1.0, "all_electrons_eV": 72.49, "VASP_eV": {"Ne and Pd at 400 eV": 44.13, "Ne and Pd_pv at 400 eV": 66.44, "Ne_GW and Pd_sv_GW at 900 eV": 79.97}, "error_in_%": {"Ne and Pd at 400 eV": -39.1, "Ne and Pd_pv at 400 eV": -8.3, "Ne_GW and Pd_sv_GW at 900 eV": 10.3}}, {"distance_Å": 1.1, "all_electrons_eV": 45.82, "VASP_eV": {"Ne and Pd at 400 eV": 29.88, "Ne and Pd_pv at 400 eV": 41.57, "Ne_GW and Pd_sv_GW at 900 eV": 48.41}, "error_in_%": {"Ne and Pd at 400 eV": -34.8, "Ne and Pd_pv at 400 eV": -9.3, "Ne_GW and Pd_sv_GW at 900 eV": 5.7}}, {"distance_Å": 1.2, "all_electrons_eV": 28.76, "VASP_eV": {"Ne and Pd at 400 eV": 20.87, "Ne and Pd_pv at 400 eV": 26.78, "Ne_GW and Pd_sv_GW at 900 eV": 29.77}, "error_in_%": {"Ne and Pd at 400 eV": -27.4, "Ne and Pd_pv at 400 eV": -6.9, "Ne_GW and Pd_sv_GW at 900 eV": 3.5}}, {"distance_Å": 1.3, "all_electrons_eV": 17.97, "VASP_eV": {"Ne and Pd at 400 eV": 14.6, "Ne and Pd_pv at 400 eV": 17.45, "Ne_GW and Pd_sv_GW at 900 eV": 18.44}, "error_in_%": {"Ne and Pd at 400 eV": -18.7, "Ne and Pd_pv at 400 eV": -2.9, "Ne_GW and Pd_sv_GW at 900 eV": 2.6}}, {"distance_Å": 1.4, "all_electrons_eV": 11.21, "VASP_eV": {"Ne and Pd at 400 eV": 10.02, "Ne and Pd_pv at 400 eV": 11.28, "Ne_GW and Pd_sv_GW at 900 eV": 11.46}, "error_in_%": {"Ne and Pd at 400 eV": -10.6, "Ne and Pd_pv at 400 eV": 0.6, "Ne_GW and Pd_sv_GW at 900 eV": 2.3}}, {"distance_Å": 1.5, "all_electrons_eV": 6.997, "VASP_eV": {"Ne and Pd at 400 eV": 6.69, "Ne and Pd_pv at 400 eV": 7.178, "Ne_GW and Pd_sv_GW at 900 eV": 7.14}, "error_in_%": {"Ne and Pd at 400 eV": -4.4, "Ne and Pd_pv at 400 eV": 2.6, "Ne_GW and Pd_sv_GW at 900 eV": 2.0}}, {"distance_Å": 1.6, "all_electrons_eV": 4.38, "VASP_eV": {"Ne and Pd at 400 eV": 4.34, "Ne and Pd_pv at 400 eV": 4.504, "Ne_GW and Pd_sv_GW at 900 eV": 4.456}, "error_in_%": {"Ne and Pd at 400 eV": -0.9, "Ne and Pd_pv at 400 eV": 2.8, "Ne_GW and Pd_sv_GW at 900 eV": 1.7}}, {"distance_Å": 1.8, "all_electrons_eV": 1.74, "VASP_eV": {"Ne and Pd at 400 eV": 1.765, "Ne and Pd_pv at 400 eV": 1.776, "Ne_GW and Pd_sv_GW at 900 eV": 1.757}}, {"distance_Å": 2.0, "all_electrons_eV": 0.702, "VASP_eV": {"Ne and Pd at 400 eV": 0.718, "Ne and Pd_pv at 400 eV": 0.715, "Ne_GW and Pd_sv_GW at 900 eV": 0.705}}]}, "run_times": ["a free atom's levels in PySCF, in r²SCAN and then Hartree–Fock, to choose its frozen core, 2 runs (1 atoms): 2 to 4 s each on 16 vCPUs (AMD EPYC).", "all-electron runs of a free atom in PySCF: a search of its configurations in r²SCAN, and then LDA, PBE0, ωB97M-V, Hartree–Fock, MP2 and CCSD(T), 2 runs (1 atoms): 15 to 82 s each on 16 vCPUs (AMD EPYC).", "all-electron runs of the pair at each distance in PySCF: a search of its configurations in r²SCAN, and then LDA, PBE0, ωB97M-V, Hartree–Fock, MP2 and CCSD(T) (2 atoms): 2,537 s on 32 vCPUs (AMD EPYC).", "a search of the pair's configurations, in all-electron Hartree–Fock in PySCF (2 atoms): 545 s on 16 vCPUs (AMD EPYC).", "all-electron runs of a free atom in PySCF, from each high-spin filling of its s and d orbitals: r²SCAN, LDA, PBE0, ωB97M-V, Hartree–Fock, MP2 and CCSD(T) (1 atoms): 130 s on 16 vCPUs (AMD EPYC).", "all-electron r²SCAN single points without spin in PySCF, of the pair and its atoms (2 atoms): 92 s on 16 vCPUs (Intel Xeon)."]}